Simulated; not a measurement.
{"formula": "CsKTi2Br8", "space_group": "P-1", "property": "refractive index and optical absorption", "method": {"name": "r²SCAN+U+rVV10 by independent particles, moved to HSE06's gap, without excitons, local fields, phonons or spin–orbit coupling", "program": "dft", "known_error": "We have no test on magnets, and in our tests on 54 other crystals with direct gaps over 1.2 eV, it missed the refractive index measured below the gap by 3% on average."}, "notes": ["In a magnet one shift for all transitions is crude, and those within an ion's own shell, which colour many such crystals, are missing.", "HSE06 can hold up moments and open a false gap in a compound that is really a metal, as many with one d electron or a mixed valence are.", "The onsets share the error of HSE06's gap. In our tests on 44 magnetic insulators of 3d metals, HSE06 missed the measured gap, mostly an edge of absorption, by 0.7 eV on average, and was usually too wide.", "Coordinates of k are in the reciprocal axes of the conventional cell.", "The remaining notes are on the crystal's structure and ground state.", "In our tests on five chlorides and bromides, the gap in r²SCAN with a U was up to 1.5 eV too narrow.", "r²SCAN+U+rVV10 can choose the wrong magnetic order, or give one to a crystal that really has none.", "A U can give moments to a compound with one d electron that really has none, as it does the metal SrVO₃, and VO₂, whose ions really pair.", "With a U, an order of the d orbitals can distort a crystal far more than it really does."], "caution": "Some of these results are doubtful; see the notes after them.", "structure": {"cell": {"a": 7.066, "b": 7.131, "c": 10.61, "alpha": 90.2, "beta": 109.18, "gamma": 118.53}, "sites": [["Cs", "1a", 0, 0, 0], ["K", "1g", 0, 0.5, 0.5], ["Ti", "2i", 0.4951, 0.7473, 0.2354], ["Br", "2i", 0.1036, 0.1714, 0.6851], ["Br", "2i", 0.2505, 0.429, 0.3104], ["Br", "2i", 0.3202, 0.6612, 0.9886], ["Br", "2i", 0.4925, 0.9259, 0.6835]], "relaxed_in": "r²SCAN+U+rVV10 (U = 1.4 eV on Ti)", "starting_structure": "a calculated one from the Alexandria database"}, "values": {"refractive_index_at_long_wavelengths": 1.77, "electronic_permittivity": 3.13, "refractive_index_at_589_nm": 1.82, "refractive_index_at_589_nm_by_polarisation": {"at 63° from a": 1.82, "at 26° from c": 1.83, "at 30° from b": 1.83}, "birefringence_at_long_wavelengths": 0.005, "birefringence_at_589_nm": 0.016, "abbe_number": null, "onset_of_direct_absorption_at_1_per_μm_eV": 2.57, "onset_above_band_gap_eV": 0.16, "onset_of_direct_absorption_at_10_per_μm_eV": 4.35, "direct_absorption_at_589_nm_per_μm": 0, "efficiency_of_an_ideal_solar_cell_0.5_μm_thick_by_direct_absorption_percent": 4.5}, "ground_state": {"method": "r²SCAN+U+rVV10", "program": "dft", "energy_above_hull_meV_per_atom": 108, "magnetic_order": "ferromagnetic", "kind_of_order_is_decided_in_this_method": false}, "notes_on_the_results": {"notes": ["Every transition is moved up by 0.96 eV, which makes the least direct gap 2.42 eV, as in HSE06. That is also its band gap, to within 0.02 eV.", "The transition across r²SCAN+U+rVV10's least direct gap, at the zone-boundary point k = (−0.5, 0.5, 0.5), is forbidden or nearly so: its Kane energy 2|p|²/m is under 0.01 eV. The first transition at that point whose mean Kane energy is 1 eV or more lies 2.79 eV higher.", "Some polarisation reaches 1 per μm at 2.54 eV, but from 2.66 to 2.96 eV none does, and only at 3.14 eV do they all. The first polarisation lies at 12° from c and the last at 65° from b, 60° apart. In between, the strongest absorption falls back to 0.00 per μm, at 2.80 eV.", "Up to 9 eV, the mean ε₂, smoothed by 0.1 eV, has 7 peaks, of which the lowest in energy and the most prominent are 0.53 at 3.1 eV, 3.1 at 5.7 eV, 3.0 at 7.2 eV and 2.8 at 7.8 eV.", "The mean index rises by 0.0610 from 656 to 486 nm, for an Abbe number of 13.5, which doesn't count, since the crystal absorbs at or near those wavelengths.", "Sunlight (AM1.5G) offers 7.4 mA/cm² above the band gap of 2.41 eV, of which a film 500 nm thick on a mirror, with no reflection at its front, absorbs 2.3. With only the radiative loss of a perfect absorber with that gap, a film's efficiency would be 4.5%.", "A weaker band lies below the main absorption, and the onset at 1 per μm may be either's.", "The remaining notes are on the crystal's structure and ground state.", "The crystal's relaxation began in space group R-3 with 12 atoms in the primitive cell, and didn't keep that symmetry.", "The magnetic order is undecided, since the lowest states are too close to rank with confidence."]}, "run_times": {"this_property": ["HSE06 single point with band energies (12 atoms, 18 k-points, bands at 6 k-points, spin-polarised): 23 s on 16 vCPUs (AMD EPYC).", "r²SCAN+U+rVV10 single point with independent-particle optics (12 atoms, 120 k-points, 134 bands, k·p interpolation between the k-points, spin-polarised): 57 s on 16 vCPUs (AMD EPYC).", "r²SCAN+U+rVV10 single point with independent-particle optics (12 atoms, 120 k-points, 1 k-point for the optics, 31 empty bands, spin-polarised): 47 s on 16 vCPUs (AMD EPYC).", "Together these used 34 vCPU-minutes."]}}